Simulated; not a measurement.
{"material": "amorphous SiO₂/largely crystalline HfO₂ with an oxide layer of 75% Sr and 25% B", "family": "dipole layers between amorphous silica and largely crystalline hafnia", "design": {"dopant": "B", "codopant": "Sr", "share": 75}, "added_cations_1e14_per_cm2": {"B": 1.81, "Sr": 5.44}, "method": "Learned potentials made this structure. NEP89 quenched the two films, and PET-MAD relaxed them, and then, with every mass set to 25 u, melted the middle of the stack at 5000 K, held it at 3200 K for 4.5 ps, cooled it to 1400 K in 9 ps and then to 100 K, and relaxed it. r²SCAN at 500 eV (PAW, Γ point, dipole correction) then relaxed it for up to 12 steps, towards 0.12 eV/Å. Atoms tagged 0 stayed where the potentials put them, and those tagged 2 moved as one body. The undoped stacks' and crystalline oxides' values were calculated beforehand in the DFT code, with the same PAW files. A threshold shift is the vacuum step of a blank, which is the same stack with a layer of HfO₂, less this stack's.", "check_against_measurements": "This method missed its check: for six elements, differences between mean shifts were 0.32 V off, where 0.25 was allowed and predicting no change gives 0.44. That supports a large change's direction, and not its size. The other quantities are unchecked. No measured shift was compared for B. Measured with Sr alone, in other stacks: the most negative of five caps of unknown dose (Kirsch et al., Applied Physics Letters, 2008), whose shifts were 0.25 to 0.6 V in size (Sivasubramani et al., VLSI Symposium 2007).", "limits": "There is no silicon channel, gate metal or fixed charge, and the layer was put at the interface by hand. The potentials have no explicit long-range electrostatics. PET-MAD's energies favour large dipoles more than r²SCAN's do, so it probably exaggerates differences between layers. The slab's free faces can set its gap. The melt's height is fixed by an assumed volume for each oxide, which the added thickness mostly repeats.", "note": "This is one small glass. Its step scatters from glass to glass by 0.6 to 1.2 V, depending on the layer, so only the mean of many is a prediction. A state's shares are as the DFT code divides it among the atoms, and another division would give other shares.", "zero_of_the_shifts": "The blank only adds HfO₂ to HfO₂, which should shift nothing, yet its vacuum step lies 0.26 ± 0.05 V from that of the stack with no layer, for an unknown cause. So the zero of these shifts is unsure by about that much, and those from the blank were mostly more negative than the measured ones.", "threshold_shift_of_all_cells_V": {"mean": -0.932, "standard_error": 0.089, "cells": 127, "mean_from_the_stack_with_no_layer": -0.661}, "r2SCAN": {"vacuum_step_hafnia_less_silica_eV": -0.573, "slab_gap_eV": 4.204, "highest_filled_state_shares": {"O": 0.92, "Si": 0.03, "Hf": 0.01, "Sr": 0.04, "B": 0.0}, "lowest_empty_state_shares": {"O": 0.41, "Si": 0.0, "Hf": 0.58, "Sr": 0.0, "B": 0.0}, "threshold_shift_V": -1.333, "largest_force_left_eV_per_angstrom": 0.791, "dopants": {"B": {"effective_coordination_number": 2.96, "oxygen_bond_angstrom": 1.373, "share_of_its_oxygens_on_Si": 0.5, "share_of_its_oxygens_on_Hf": 0.33}, "Sr": {"effective_coordination_number": 4.69, "oxygen_bond_angstrom": 2.496, "share_of_its_oxygens_on_Si": 0.52, "share_of_its_oxygens_on_Hf": 0.52}}, "Si_O_Si_bridges": 43, "oxygens_on_one_Si": 11, "O_O_bonds": 0}, "structure_from_the_learned_potentials": {"cell_angstrom": [10.5, 10.5, 29.0], "elements": "O O O O O Si O Si O O O O Si O Si O Si O Si O O O O Si O Si Si Si O Si O O O Si O Si Si O Si Si O O Si O O Si O Si O O O O O O O Si Si O O O O Si O O O O O O Si O O Si O Hf O O O O Hf Hf O O Hf O O Hf O O Hf O Hf O O O O O Hf O Hf O O O O O O O Hf O O O Hf Hf Hf O O Hf O Hf Hf O O O Hf Hf Hf O O O O O O Hf Hf Hf O O Hf O O O O O O Hf O Sr O O O O O O O Sr Sr Sr B O Sr B Sr", "tags": "00010111010101100110000000010110111000000010110111001100010111111011110112222121121122112121222212112222122121122112121222111122211211121111121211111111111111111", "positions_angstrom": [[1.98, 3.914, 7.976], [7.871, 2.614, 8.094], [5.545, 5.747, 6.598], [5.363, 8.139, 10.525], [4.013, 0.08, 6.018], [10.14, 2.461, 13.383], [3.038, 8.704, 9.802], [1.177, 4.192, 11.565], [9.98, 6.447, 5.216], [6.918, 9.205, 15.395], [4.756, 4.007, 8.366], [6.24, 1.568, 11.387], [0.583, 4.335, 8.706], [7.043, 9.953, 9.715], [2.18, 1.443, 12.013], [0.914, 9.46, 8.956], [7.845, 2.907, 6.479], [2.091, 2.908, 11.271], [2.298, 10.117, 9.467], [8.814, 4.104, 5.958], [8.344, 1.584, 5.644], [6.611, 7.559, 8.275], [1.002, 4.284, 5.563], [5.262, 9.753, 6.634], [1.362, 9.98, 6.442], [8.335, 0.04, 6.166], [10.143, 5.045, 6.057], [7.066, 10.436, 16.346], [5.351, 8.254, 6.011], [3.852, 7.534, 10.574], [0.928, 1.489, 13.122], [2.798, 0.661, 8.27], [7.044, 4.053, 12.259], [7.386, 0.574, 10.848], [9.896, 3.202, 14.77], [9.176, 7.733, 5.855], [5.084, 4.227, 6.796], [10.095, 8.07, 7.152], [2.203, 3.553, 6.388], [0.196, 9.522, 7.507], [6.27, 3.27, 6.228], [4.989, 9.603, 8.221], [5.776, 2.968, 12.165], [9.394, 0.018, 7.421], [8.605, 1.496, 10.31], [4.897, 4.751, 9.844], [2.123, 1.965, 6.083], [2.417, 6.634, 13.224], [5.817, 1.015, 16.273], [6.336, 5.447, 10.116], [6.756, 10.362, 6.505], [8.835, 9.25, 5.237], [1.086, 7.357, 13.747], [3.488, 1.069, 12.765], [10.26, 2.956, 8.879], [2.582, 0.539, 6.67], [6.294, 7.138, 6.728], [1.882, 0.372, 10.813], [7.734, 7.048, 6.047], [3.232, 7.43, 12.065], [8.528, 4.222, 10.143], [7.588, 5.119, 11.126], [3.837, 6.029, 9.921], [1.903, 5.184, 12.633], [10.294, 3.653, 12.249], [10.331, 5.324, 7.659], [4.735, 3.686, 11.082], [0.864, 5.002, 10.176], [8.762, 2.818, 9.409], [5.469, 2.782, 13.722], [3.7, 4.014, 5.98], [6.03, 8.798, 9.201], [1.834, 0.728, 16.265], [1.839, 7.347, 22.256], [5.337, 0.664, 23.784], [0.089, 0.977, 21.957], [5.336, 3.471, 23.721], [8.856, 4.867, 19.73], [8.84, 2.097, 22.251], [5.312, 1.074, 18.427], [0.015, 10.371, 18.081], [1.837, 0.664, 23.779], [3.552, 3.534, 19.697], [7.04, 10.247, 18.013], [5.34, 8.724, 23.73], [5.34, 7.348, 22.26], [5.396, 10.124, 19.907], [8.793, 10.171, 19.877], [3.59, 10.012, 23.355], [1.734, 7.586, 20.119], [0.091, 10.014, 23.353], [8.746, 6.308, 16.128], [3.588, 0.978, 21.964], [8.839, 5.912, 23.781], [5.334, 5.91, 23.783], [7.093, 8.756, 21.778], [1.845, 1.007, 18.172], [0.089, 6.23, 21.961], [8.906, 1.135, 18.432], [3.589, 7.458, 18.315], [1.837, 5.91, 23.777], [3.588, 6.231, 21.961], [1.835, 3.471, 23.716], [7.088, 6.232, 21.968], [3.699, 10.362, 18.096], [3.582, 3.5, 21.766], [0.086, 4.76, 23.346], [7.068, 5.121, 18.014], [0.088, 8.751, 21.775], [8.854, 2.392, 20.102], [0.105, 3.766, 19.569], [3.585, 4.761, 23.347], [5.338, 2.096, 22.254], [1.847, 10.075, 19.753], [3.644, 2.408, 18.029], [7.09, 10.014, 23.359], [5.333, 2.343, 20.101], [1.838, 2.096, 22.248], [7.119, 8.934, 19.683], [1.842, 8.722, 23.725], [8.838, 3.472, 23.72], [0.084, 3.502, 21.763], [1.728, 6.483, 18.363], [5.452, 6.436, 18.335], [0.058, 9.005, 19.644], [0.131, 7.74, 17.993], [7.087, 3.505, 21.768], [7.089, 0.982, 21.97], [8.84, 8.723, 23.733], [7.067, 7.646, 18.082], [5.426, 7.583, 20.113], [7.087, 4.762, 23.352], [7.106, 3.774, 19.591], [3.614, 9.009, 19.653], [8.85, 7.608, 20.024], [8.844, 0.665, 23.78], [8.804, 6.316, 18.141], [1.834, 2.354, 20.087], [2.029, 4.864, 19.531], [0.061, 2.384, 18.133], [0.104, 5.182, 17.954], [3.598, 8.754, 21.774], [7.138, 2.363, 18.173], [8.84, 7.35, 22.261], [8.278, 6.378, 11.818], [7.459, 2.809, 15.233], [9.603, 9.7, 13.628], [8.809, 1.477, 13.234], [5.109, 4.846, 19.529], [2.445, 5.954, 16.457], [8.005, 10.104, 12.015], [4.863, 6.166, 16.331], [3.555, 6.358, 14.382], [0.254, 5.325, 15.352], [3.774, 1.471, 14.997], [9.938, 8.054, 11.884], [8.827, 0.088, 13.03], [8.499, 0.75, 16.286], [6.838, 7.01, 14.879], [3.611, 6.167, 15.761], [0.137, 9.647, 15.745]]}, "structure_after_r2SCAN": {"cell_angstrom": [10.5, 10.5, 29.0], "elements": "O O O O O Si O Si O O O O Si O Si O Si O Si O O O O Si O Si Si Si O Si O O O Si O Si Si O Si Si O O Si O O Si O Si O O O O O O O Si Si O O O O Si O O O O O O Si O O Si O Hf O O O O Hf Hf O O Hf O O Hf O O Hf O Hf O O O O O Hf O Hf O O O O O O O Hf O O O Hf Hf Hf O O Hf O Hf Hf O O O Hf Hf Hf O O O O O O Hf Hf Hf O O Hf O O O O O O Hf O Sr O O O O O O O Sr Sr Sr B O Sr B Sr", "tags": "00010111010101100110000000010110111000000010110111001100010111111011110112222121121122112121222212112222122121122112121222111122211211121111121211111111111111111", "positions_angstrom": [[1.98, 3.914, 7.976], [7.871, 2.614, 8.094], [5.545, 5.747, 6.598], [5.321, 8.139, 10.505], [4.013, 0.08, 6.018], [10.574, 2.127, 13.312], [3.03, 8.487, 9.487], [1.363, 4.066, 11.454], [9.98, 6.447, 5.216], [7.524, 8.352, 14.872], [4.756, 4.007, 8.366], [6.456, 1.521, 11.363], [0.583, 4.335, 8.706], [7.062, 9.893, 9.674], [2.549, 1.467, 11.726], [0.914, 9.46, 8.956], [7.845, 2.907, 6.479], [2.098, 2.766, 10.852], [2.393, 9.989, 9.375], [8.814, 4.104, 5.958], [8.344, 1.584, 5.644], [6.611, 7.559, 8.275], [1.002, 4.284, 5.563], [5.262, 9.753, 6.634], [1.362, 9.98, 6.442], [8.335, 0.04, 6.166], [10.143, 5.045, 6.057], [7.395, 9.626, 15.768], [5.351, 8.254, 6.011], [3.846, 7.465, 10.447], [1.518, 1.418, 13.012], [2.798, 0.661, 8.27], [6.845, 4.016, 12.37], [7.51, 0.451, 10.821], [10.258, 2.568, 14.787], [9.176, 7.733, 5.855], [5.084, 4.227, 6.796], [10.095, 8.07, 7.152], [2.203, 3.553, 6.388], [0.196, 9.522, 7.507], [6.27, 3.27, 6.228], [4.989, 9.603, 8.221], [5.642, 2.71, 12.235], [9.394, 0.018, 7.421], [8.741, 1.262, 10.143], [4.964, 4.672, 9.852], [2.123, 1.965, 6.083], [2.566, 6.471, 13.042], [6.038, 0.054, 15.72], [6.422, 5.342, 10.084], [6.756, 10.362, 6.505], [8.835, 9.25, 5.237], [1.145, 6.963, 13.58], [4.015, 1.543, 12.332], [10.26, 2.956, 8.879], [2.582, 0.539, 6.67], [6.294, 7.138, 6.728], [2.358, 0.137, 10.825], [7.734, 7.048, 6.047], [3.109, 7.471, 11.888], [8.523, 3.932, 10.355], [7.54, 4.907, 11.202], [3.9, 5.943, 9.903], [2.316, 4.972, 12.395], [10.643, 3.547, 12.405], [10.331, 5.324, 7.659], [4.771, 3.604, 11.042], [0.844, 4.986, 10.193], [8.784, 2.678, 9.41], [5.691, 2.497, 13.85], [3.7, 4.014, 5.98], [6.025, 8.784, 9.193], [2.085, -0.12, 15.749], [2.085, 6.424, 21.704], [5.583, -0.259, 23.232], [0.335, 0.054, 21.405], [5.582, 2.548, 23.17], [9.073, 3.942, 19.189], [9.086, 1.174, 21.699], [5.565, 0.131, 17.862], [0.249, 9.453, 17.536], [2.083, -0.259, 23.227], [3.807, 2.599, 19.141], [7.346, 9.354, 17.442], [5.587, 7.801, 23.178], [5.586, 6.425, 21.708], [5.666, 9.197, 19.34], [9.042, 9.247, 19.352], [3.836, 9.09, 22.803], [1.965, 6.649, 19.568], [0.337, 9.092, 22.801], [8.838, 5.327, 15.622], [3.835, 0.055, 21.412], [9.086, 4.989, 23.229], [5.58, 4.987, 23.231], [7.339, 7.833, 21.226], [2.066, 0.083, 17.662], [0.335, 5.307, 21.409], [9.154, 0.226, 17.918], [3.837, 6.543, 17.79], [2.084, 4.988, 23.225], [3.835, 5.308, 21.409], [2.081, 2.548, 23.164], [7.334, 5.309, 21.416], [3.927, 9.454, 17.58], [3.828, 2.578, 21.214], [0.332, 3.837, 22.794], [7.29, 4.16, 17.456], [0.335, 7.828, 21.223], [9.082, 1.478, 19.566], [0.351, 2.863, 19.023], [3.831, 3.838, 22.795], [5.584, 1.174, 21.702], [2.078, 9.134, 19.218], [3.92, 1.51, 17.436], [7.336, 9.091, 22.807], [5.567, 1.403, 19.55], [2.084, 1.173, 21.696], [7.375, 8.028, 19.133], [2.088, 7.799, 23.173], [9.084, 2.55, 23.168], [0.33, 2.579, 21.211], [1.968, 5.567, 17.828], [5.698, 5.515, 17.811], [0.294, 8.07, 19.087], [0.365, 6.811, 17.418], [7.333, 2.582, 21.216], [7.335, 0.059, 21.418], [9.087, 7.8, 23.181], [7.305, 6.718, 17.569], [5.667, 6.665, 19.573], [7.333, 3.839, 22.8], [7.325, 2.846, 19.071], [3.862, 8.09, 19.113], [9.102, 6.682, 19.477], [9.09, -0.258, 23.229], [9.021, 5.389, 17.633], [2.105, 1.42, 19.531], [2.291, 3.928, 18.953], [0.31, 1.467, 17.631], [0.334, 4.287, 17.442], [3.844, 7.832, 21.222], [7.362, 1.461, 17.643], [9.086, 6.427, 21.709], [8.282, 6.14, 11.9], [7.728, 2.432, 15.276], [10.192, 9.449, 12.925], [9.337, 1.202, 12.819], [5.351, 3.923, 18.997], [2.706, 5.124, 15.903], [8.127, 9.922, 11.921], [5.119, 5.323, 15.815], [3.794, 6.294, 14.104], [0.45, 4.812, 14.867], [3.971, 1.01, 14.748], [10.084, 7.598, 11.522], [9.261, -0.167, 12.61], [8.755, 0.054, 15.775], [7.053, 6.17, 14.214], [3.865, 5.565, 15.316], [0.317, 8.907, 15.146]]}, "run_times": ["melt and quench of 2 cells with the learned potential PET-MAD, 64 runs (161 atoms): 2,542 to 6,473 s each on 4 vCPUs (AMD EPYC, Intel Xeon).", "r²SCAN relaxation, 127 runs (161 atoms): 115 to 875 s each on 16 vCPUs (AMD EPYC, Intel Xeon).", "HSE06 single point, 4 runs (161 atoms): 391 to 465 s each on 16 vCPUs (AMD EPYC)."]}